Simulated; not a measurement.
{"formula": "ZrAgAl2", "space_group": "P4/mmm", "property": "Bader charges", "method": {"name": "r²SCAN, with Bader's analysis of the density", "program": "our DFT code", "known_error": "In our tests on over 100 crystals, our DFT code's and VASP's mean charges of an element differed by 0.01 e in the median, and by about 0.3 e at most, in perchlorates, where our DFT code's match a calculation with all the electrons."}, "notes": ["A Bader charge is not an oxidation state: in a salt it's usually smaller, and in an alloy it also counts how the atoms share the space.", "Our own script averages the atoms' charges, and gives any maximum of the density on a bond between two like atoms of a non-metal or metalloid to those atoms.", "Electrons between the atoms, as in an electride, count as an atom's unless the density has a maximum there."], "values": {"mean_charges_e": {"Zr": 1.12, "Ag": -1.16, "Al": 0.02}, "mean_basin_volumes_Å3": {"Zr": 15.8, "Ag": 22.1, "Al": 16.4}}, "structure": {"cell": {"a": 4.211, "c": 3.981}, "sites": [["Zr", "1a", 0, 0, 0], ["Ag", "1c", 0.5, 0.5, 0], ["Al", "2e", 0, 0.5, 0.5]], "relaxed_in": "r²SCAN", "starting_structure": "a calculated one, made by putting other elements into a structure from the Materials Project or the Crystallography Open Database and relaxing it with the learned potential PET-OMat"}, "ground_state": {"method": "r²SCAN", "program": "our DFT code", "energy_above_hull_meV_per_atom": 68, "magnetic_order": "none"}, "run_times": {"this_property": ["Our DFT code, r²SCAN single point with Bader charges (4 atoms, 2,904 k-points): 13 s on 4 vCPUs (AMD EPYC)."]}}